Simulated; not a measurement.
{"formula": "PtSnTe", "space_group": "Pca2_1", "property": "band gap's change with temperature", "method": {"name": "the non-adiabatic theory of Allen, Heine and Cardona, with r²SCAN's electrons and harmonic phonons from displaced atoms in a supercell", "program": "VASP 6.6.1, with our DFT code for the Born charges and the electronic permittivity; phonopy 4.13.0 to test the phonons; and our own scripts for the force constants, the longest polar waves and Fröhlich's estimate", "known_error": "In our tests on tetrahedral group IV, III–V and II–VI semiconductors, 12 slopes near 300 K were typically 12% off measurement, mostly too gentle, and 15 zero-point shifts 40% off (most against the values in Miglio et al., arXiv:2011.12765), mostly too large in size, but other crystals may err far more: in LiH the method missed nearly all of the gap's measured fall from 0 to 300 K."}, "notes": ["The phonons were calculated in one supercell, of 48 atoms and with one wave vector for its electrons, and interpolated to a mesh of 12×12×12, with a correction for longer polar waves.", "With Te and Pt, spin–orbit coupling can change an edge and its shift.", "Each shift, and each change of the cell, is from the static crystal, whose atoms are at rest. A band edge's shift is positive upward in energy. The edges' wave vectors are the ground state's, and a real or warm crystal may order its valleys otherwise. Excitons, spin–orbit coupling and the phonons' anharmonicity are left out.", "The real gap of some compounds of divalent Sn widens with warming. If this is such a crystal, even the slope's sign may be wrong. After our tests, and with our DFT code, this method gave PbTe +0.03 meV/K in all and −0.08 at a fixed lattice, against a measured +0.3 to +0.5 (quoted in arXiv:1809.02643).", "Fröhlich's binding, αħω, is what the field of the polar phonons alone would give a carrier at its band edge, and is only for comparison. Its mass is the square of the mean of √m over directions and over the edge's bands, a polar phonon's energy from the edge.", "A band edge's k is in the reciprocal vectors of the cell that is given."], "caution": "Some of these results are doubtful; see the notes after them.", "structure": {"cell": {"a": 6.542, "b": 6.567, "c": 6.528}, "sites": [["Pt", "4a", 0.0043, 0.2452, 0], ["Sn", "4a", 0.1286, 0.1189, 0.37], ["Te", "4a", 0.1247, 0.6287, 0.1229]], "relaxed_in": "r²SCAN", "starting_structure": "a calculated one from the Materials Cloud three-dimensional crystals database, as copied in the data set Massive Atomic Diversity"}, "values": {"slope_at_300_K_meV_per_K": null, "zero_point_shift_meV": null, "shift_at_300_K_meV": null}, "ground_state": {"method": "r²SCAN", "program": "our DFT code", "energy_above_hull_meV_per_atom": 0, "band_gap_eV": 0.06, "band_gap_with_spin_orbit_eV": 0.0, "magnetic_order": "none"}, "notes_on_the_results": {"notes": ["No value is given.", "In VASP's runs for the vibrations its gap is only 0.06 eV, which is under the 0.2 eV from which we trust the theory.", "The run's numbers follow all the same, and may be far off.", "At a fixed lattice, zero-point motion moves the valence edge (at a point near k = (0.31, 0.31, 0)) by +12 meV and the conduction edge (at a point near k = (0, 0.07, 0)) by −9, and so the gap by −21.", "At 300 K these are +39, −27 and −66 meV.", "For comparison, the long-range field of polar phonons alone would bind a hole by 2 meV (α = 0.11, with ⟨√m⟩² = 0.27 electron masses), and an electron by 2 meV (α = 0.13, with ⟨√m⟩² = 0.44 electron masses).", "That is Fröhlich's αħω, with ε∞ = 27.5, ε₀ = 34.5 and a mean polar phonon of 19 meV.", "The phonons' mean energy is 16 meV.", "The atoms' root mean square displacements along one axis at 0 and 300 K are, in pm: Sn 3.4 and 7.3; Te 3.3 and 6.9; Pt 2.9 and 6.6.", "The thermal expansion is left out, as the static cell or an expanded one came out with no gap.", "Without the expansion there are no totals.", "At a fixed lattice, the gap changes by −0.195 meV/K near 300 K.", "None of these shifts is settled.", "Halving that mesh moves the shifts at 0 and 300 K by 4 and 1 meV, and the slope by 0.01 meV/K.", "The valence edge's shift was taken 0.03 Å⁻¹ from it, at the nearest point that the sums' meshes hold, which makes it less sure.", "The conduction edge's shift was taken 0.06 Å⁻¹ from it, at the nearest point that the sums' meshes hold, which makes it less sure.", "The gap is narrower than any on which the supercell's one wave vector has been tested, so that may screen the vibrations wrongly.", "In VASP's runs for the vibrations, the gap between the wave vectors of the ground state's edges is 0.06 eV before any shift.", "The remaining notes are on the crystal's structure and ground state.", "Without spin–orbit coupling, a narrow gap in r²SCAN of a compound of Sb, Te, Hg or Tl can be too wide as well as too narrow."]}, "run_times": {"this_property": ["Our DFT code, r²SCAN DFPT permittivity and Born charges with their ground state (12 atoms, 128 k-points, further k-points of its own for the field's response): 3.0 min on 16 vCPUs (AMD EPYC).", "The learned potential PET-OMAD, relaxation, and quasi-harmonic phonons in supercells (12-atom unit cell): 2.6 min on 4 vCPUs (AMD EPYC).", "Our DFT code, r²SCAN single point, 7 runs (12 atoms, 128 k-points): 18 to 26 s each on 4 vCPUs (AMD EPYC), summing to 2.7 min.", "Our DFT code, r²SCAN single point with band energies, 7 runs (12 atoms, 96 k-points, bands at 113 k-points): 17 to 23 s each on 16 vCPUs (AMD EPYC), summing to 2.4 min.", "Our DFT code, r²SCAN single point with band energies, 4 runs (12 atoms, 96 k-points): from 18 s (bands at 1 k-point) to 37 s (bands at 45 k-points) on 4 vCPUs (AMD EPYC), summing to 1.9 min.", "The learned potential PET-MAD, relaxation, and quasi-harmonic phonons in supercells (12-atom unit cell): 1.8 min on 4 vCPUs (Intel Xeon)."]}}